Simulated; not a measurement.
{"formula": "YbRhB4", "space_group": "Pbam", "property": "orbital make-up of the electronic states", "method": {"name": "r²SCAN, with Löwdin's projections of the states", "program": "our DFT code", "known_error": "In our tests on 61 crystals, our DFT code and VASP agreed within 0.05 eV on a centre and 1 point on a share nine times in ten, but another choice of orbitals often changes a share by 10 to 60% of itself, and typically moves a centre by 0.1 eV, or by 0.3 for an early metal's d and 0.7 for a metal's p."}, "notes": ["Our DFT code projects the states on free atoms' orbitals, made orthogonal by Löwdin's method, and our own script averages over energy, so counts and shares are approximate.", "A shell's centre is the mean energy of the middle 80% of its filled states, over all its element's atoms, and its marks are the means around their 10% and 90% points. Its count includes its share of the bonds, so a formally empty shell has one too.", "Energies are from the Fermi level, and states are counted down to −12 eV, or −17 for Yb 5d and B 2p. A shell may have gaps between its marks, so its centre is a mean and needn't be a level. Weight in a distant band can pull a mark far out, and the centre too.", "Densities of states are of both spins, and are converged to about 5%, except beside narrow peaks and in dips. Those at the Fermi level are averaged over about 0.1 eV, so beside a steep edge they take in its tail.", "The rest of the states lies in shells that aren't named, such as most elements' outer s, or in no orbital, as between the atoms. Most metals' empty p shells aren't projected on, so their neighbours' counts and shares take in part of that weight.", "The d shell of Yb is wide enough to take in part of the neighbours' states, so its weight in the filled states and at the Fermi level can be too high.", "These states are calculated without spin–orbit coupling, which would split Yb 4f.", "The remaining notes are on the crystal's structure and ground state.", "r²SCAN binds trivalent Yb too weakly, by about 0.6 eV for each Yb atom beyond its usual error, and divalent YbCl₂ by 0.4, in our tests against measurement. It also puts Yb's filled 4f levels too high, which narrows the gap of a compound of divalent Yb or closes it."], "caution": "The crystal's structure or ground state is in some doubt; see the notes after the results.", "values": {"filled_shells": {"Yb 5d": {"electrons_per_atom": 1.9, "centre_eV": -5.26, "lower_mark_eV": -11.2, "upper_mark_eV": -1.3}, "Yb 4f": {"electrons_per_atom": 13.6, "centre_eV": -0.43, "lower_mark_eV": -0.6, "upper_mark_eV": -0.3}, "Rh 4d": {"electrons_per_atom": 7.9, "centre_eV": -3.88, "lower_mark_eV": -7.0, "upper_mark_eV": -1.4}, "B 2p": {"electrons_per_atom": 2.4, "centre_eV": -4.68, "lower_mark_eV": -9.5, "upper_mark_eV": -1.6}}, "states_at_the_fermi_level_per_eV_per_atom": 0.43, "mean_states_per_eV_per_atom_in_ranges_from_the_fermi_level": {"−1.5 to 0 eV": 1.68, "−0.3 to 0 eV": 1.09, "0 to 0.3 eV": 0.35, "0 to 1.5 eV": 0.28}, "shares_at_the_fermi_level_percent": {"Yb 4f": 49, "B 2p": 24, "Rh 4d": 20, "Yb 5d": 5, "the rest": 2}, "states_at_the_fermi_level_per_eV_per_atom_of_its_element": {"Yb 5d": 0.14, "Yb 4f": 1.26, "Rh 4d": 0.51, "B 2p": 0.16}}, "structure": {"cell": {"a": 5.944, "b": 11.509, "c": 3.488}, "sites": [["Yb", "4g", 0.13, 0.1494, 0], ["Rh", "4g", 0.1415, 0.4065, 0], ["B", "4h", 0.0254, 0.6922, 0.5], ["B", "4h", 0.1131, 0.5471, 0.5], ["B", "4h", 0.1352, 0.9698, 0.5], ["B", "4h", 0.2095, 0.8137, 0.5]], "relaxed_in": "r²SCAN", "starting_structure": "a calculated one from the Materials Project"}, "ground_state": {"method": "r²SCAN", "program": "our DFT code", "energy_above_hull_meV_per_atom": 0, "magnetic_order": "none"}, "notes_on_the_results": {"notes": ["Within 1.5 eV of the Fermi level the density of states, per eV and atom and averaged over about 0.1 eV, is highest (7.47) at −0.40 eV. It stays above half of that from −0.58 to −0.28 eV. Within 1.5 eV of the Fermi level it is lowest (0.15) at −0.95 eV.", "The remaining notes are on the crystal's structure and ground state.", "Spin–orbit coupling takes the ground state's density of states at the Fermi level from 0.43 to 0.71 per eV per atom. So large a change may come from a sharp peak, and is then unreliable."]}, "run_times": {"this_property": ["Our DFT code, r²SCAN single point with density of states (24 atoms, 180 k-points, 1,254-point k-mesh for the density of states): 59 s on 16 vCPUs (AMD EPYC)."]}}